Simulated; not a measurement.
{"formula": "CaAs2S4", "space_group": "P1", "property": "orbital make-up of the electronic states", "method": {"name": "r²SCAN+rVV10, with Löwdin's projections of the states", "program": "our DFT code", "known_error": "In our tests on 61 crystals, our DFT code and VASP agreed within 0.05 eV on a centre and 1 point on a share nine times in ten, but another choice of orbitals often changes a share by 10 to 60% of itself, and typically moves a centre by 0.1 eV, or by 0.3 for an early metal's d and 0.7 for a metal's p."}, "notes": ["Our DFT code projects the states on free atoms' orbitals, made orthogonal by Löwdin's method, and our own script averages over energy, so counts and shares are approximate.", "A shell's centre is the mean energy of the middle 80% of its filled states, over all its element's atoms, and its marks are the means around their 10% and 90% points. Its count includes its share of the bonds, so a formally empty shell has one too.", "Energies are from the valence-band top, and states are counted down to −17 eV. A shell may have gaps between its marks, so its centre is a mean and needn't be a level. Weight in a distant band can pull a mark far out, and the centre too.", "The shares of the highest filled and the lowest empty state are means over any states that are degenerate with them. Those within 0.3 eV can differ, since a flatter band nearby can outweigh that state.", "The rest of the states lies in shells that aren't named, such as most elements' outer s, or in no orbital, as between the atoms. Most metals' empty p shells aren't projected on, so their neighbours' counts and shares take in part of that weight.", "The empty d shell of Ca is projected on for the shares, and not for the counts.", "The d shell of Ca is wide enough to take in part of the neighbours' states, so its weight in the filled states can be too high.", "The remaining notes are on the crystal's structure and ground state.", "The gap in r²SCAN+rVV10 is typically 20 to 30% too narrow, by our tests."], "structure": {"cell": {"a": 5.497, "b": 5.642, "c": 5.742, "alpha": 103.72, "beta": 107.04, "gamma": 91.25}, "sites": [["Ca", "1a", 0, 0, 0], ["As", "1a", 0.2275, 0.7159, 0.5678], ["As", "1a", 0.5769, 0.5596, 0.1315], ["S", "1a", 0.1615, 0.0894, 0.5517], ["S", "1a", 0.5259, 0.9359, 0.0791], ["S", "1a", 0.638, 0.6235, 0.5507], ["S", "1a", 0.9973, 0.5243, 0.1238]], "relaxed_in": "r²SCAN+rVV10", "starting_structure": "a calculated one from the Alexandria database"}, "values": {"filled_shells": {"As 4s": {"electrons_per_atom": 1.8, "centre_eV": -10.34, "lower_mark_eV": -15.1, "upper_mark_eV": -2.1}, "As 4p": {"electrons_per_atom": 2.8, "centre_eV": null, "lower_mark_eV": null, "upper_mark_eV": -1.4}, "S 3p": {"electrons_per_atom": 4.7, "centre_eV": -2.5, "lower_mark_eV": -5.9, "upper_mark_eV": -0.5}}, "shares_within_0.3_eV_of_the_valence_band_top_percent": {"S 3p": 83, "As 4s": 7, "As 4p": 6, "Ca 3d": 1, "the rest": 2}, "shares_within_0.3_eV_of_the_conduction_band_bottom_percent": {"As 4p": 47, "S 3p": 28, "Ca 3d": 7, "As 4s": 5, "the rest": 13}, "shares_of_the_highest_filled_state_percent": {"S 3p": 76, "As 4s": 14, "As 4p": 6, "Ca 3d": 2, "the rest": 2}, "shares_of_the_lowest_empty_state_percent": {"As 4p": 47, "S 3p": 26, "Ca 3d": 7, "As 4s": 6, "the rest": 14}}, "ground_state": {"method": "r²SCAN+rVV10", "program": "our DFT code", "energy_above_hull_meV_per_atom": 77, "magnetic_order": "none"}, "notes_on_the_results": {"notes": ["Part of As 4p lies far down, among the s bands, which pull its lower mark down to −12.4 eV, and can pull its centre too, which comes out at −4.67 eV, so neither is given as a value."]}, "run_times": {"this_property": ["Our DFT code, r²SCAN+rVV10 single point with density of states, 2 runs (7 atoms, 5×5×5 k-mesh, 1,210-point k-mesh for the density of states): 36 to 37 s each on 16 vCPUs (AMD EPYC).", "Of these, the runs added for the analysis of the shells (methods run: r²SCAN+rVV10) used 9.6 vCPU-minutes.", "Of these, the runs added for the analysis of the band edges (methods run: r²SCAN+rVV10) used 9.9 vCPU-minutes.", "A calculation may also rest on runs that weren't added for it."]}}